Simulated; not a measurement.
{"formula": "CaGeO3", "space_group": "Pnma", "property": "point defect", "of": {"defect": "Tm on Ca's site"}, "method": {"name": "HSE06 supercell at one k-point, with the atoms held where r²SCAN left them after a search in PBEsol, and corrected for its size, with the 4f electrons of Tm held in the core, as many as Tm³⁺ has", "program": "VASP 6.6.1, with our DFT code for the band gap and the permittivities, and pydefect 0.10.1 for the correction", "known_error": "This sort of defect wasn't checked systematically, but donors' levels deeper than 0.1 eV were 0.3 eV from measured ones on average, and anion vacancies' 0.5 eV; any level at which the 4f shell of Tm gains or loses an electron is missing, and so is any charge that needs one."}, "notes": ["Charges from +1 to −1 were calculated, in a supercell of 80 atoms whose images lie 10.5 Å apart. There, at one mean-value k-point, away from Γ, VASP relaxed ten defect structures with PBEsol, and then, with r²SCAN, the best at each charge that the defect held. A relaxation stops, often at its first step in the second functional, once it is predicted to gain under 4 meV more in the first or 8 meV in the second, and that gain is counted. One that runs out of steps may have up to 50 meV left. The size correction (after Kumagai and Oba) uses a static permittivity of 17.1 to 19.0 by axis.", "Only the nearest neighbours are listed, so longer bonds may be left out.", "The remaining notes are on the crystal's structure and ground state.", "A real form can lie above another if it is made at high pressure or temperature. DFT can also misrank two forms, as r²SCAN puts rutile above anatase, and hcp Co above bcc.", "The gap in r²SCAN is typically 20 to 30% too narrow, by our tests."], "caution": "Some of these results are doubtful; see the notes after them.", "structure": {"cell": {"a": 5.285, "b": 7.449, "c": 5.261}, "sites": [["Ca", "4c", 0.035, 0.25, 0.493], ["Ge", "4a", 0, 0, 0], ["O", "4c", 0.4882, 0.25, 0.5676], ["O", "8d", 0.2145, 0.5351, 0.7136]], "relaxed_in": "r²SCAN", "starting_structure": "a calculated one from the Materials Project"}, "values": {"host_band_gap_eV": 3.88, "stable_charges": [1, 0], "transition_levels": [{"charges": "+1/0", "above_valence_band_eV": 3.86, "below_conduction_band_eV": 0.02, "kind": "shallow donor"}]}, "ground_state": {"method": "r²SCAN", "program": "our DFT code", "energy_above_hull_meV_per_atom": 65, "magnetic_order": "none"}, "notes_on_the_results": {"notes": ["VASP then ran HSE06 on two of the defect's structures and on the perfect cell, with the atoms held. Those are the states that were stable in r²SCAN or might become so, and the hybrid hasn't tested any other charge. The valence-band top is the perfect cell's highest level, moved by r²SCAN's step from its k-point to the true top, and the gap of 3.9 eV is HSE06's by our DFT code.", "As the Fermi level rises through the gap, the defect's charge goes from +1 to 0. (+1/0) is shallow: no deeper state of its electron was found, and a hydrogen-like model with a calculated band mass of 0.51 free-electron masses binds it by roughly 0.021 eV. No negative state was found to be stable in the gap.", "Counting from the valence-band top, the study from r²SCAN's energies, in the same gap, has (+1/0) shallow, about 0.021 eV from the conduction-band bottom by a hydrogen-like model.", "At a charge of +1, it has 8 O at 2.25 to 2.51 Å, where Ca had 8 O at 2.32 to 2.60 Å.", "In HSE06 some of the charge is in a band at a charge of 0, so that state is left out.", "The 4f electrons of Tm are held in the core, so any band edge, level or trapping that they would bring is left out. At a charge of −1 the extra electrons spread widely from each of the search's usual starting structures that settled in PBEsol, whose conduction band lies too low. So four distorted starting structures were relaxed again at a k-point where that band lies 0.58 eV higher. None gave a settled structure with those electrons localised in the gap. A DX centre isn't ruled out.", "These further numbers aren't settled. A state at a charge of 0 isn't counted, since some of the charge is in a band. If it is counted, then by HSE06's own states, at +1 and 0, (+1/0) lies 0.46 eV inside the conduction band. The energy of so spread an electron depends on the cell. At its one k-point, the perfect crystal's lowest empty level lies 0.73 eV above the conduction-band bottom, and the electron gains up to 0.16 eV by exchange with itself.", "A shallow level's depth isn't the hybrid's own, since the model takes its mass and permittivity from the study in r²SCAN. HSE06 often makes so wide a gap too narrow, by a few tenths of an eV or, in the widest, by over 2 eV, so levels may lie further from one edge or both than is given, and one just inside the true gap may be missed.", "The remaining notes are on the crystal's structure and ground state.", "The crystal lies 65 meV per atom above another structure of this formula, one from the Materials Project in space group I4_1/a."]}, "run_times": {"this_property": ["Our DFT code, r²SCAN single point (20 atoms, 54 k-points): 9 s on 4 vCPUs (AMD EPYC).", "Our DFT code, HSE06 single point (20 atoms, 54 k-points): 46 s on 16 vCPUs (AMD EPYC).", "Our DFT code, r²SCAN single point with band energies (20 atoms, 96 k-points, bands at 4 k-points): 15 s on 4 vCPUs (AMD EPYC).", "Our DFT code, r²SCAN DFPT Γ-point phonons, permittivity and Born charges with their ground state (20 atoms, 72 k-points, further k-points of its own for the field's response): 61 s on 16 vCPUs (AMD EPYC).", "pydefect, finite-size charge corrections, 13 runs: 2 to 3 s each on 4 vCPUs, summing to 27 s.", "Its runs, timed or not, include those on the perfect crystal, and the semilocal search for the defect's structures."]}}